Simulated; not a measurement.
{"series": "Hf adatoms at steps of Ti", "what_changes": "the step", "about": "These values are gathered from the members' own records, and the series may have further members that aren't given here. A pair of members is compared in the methods that have both. The methods disagree on it if two put it in opposite orders, each by more than any stated margin, and it's otherwise too close to tell if one is within that margin. Signs are counted likewise. A percentage is null where the mean size is within the margin. Agreement between methods doesn't show that they're right.", "quantities": [{"quantity": "barrier for hopping along the step's foot, in eV", "methods_and_checks": ["Plane-wave PAW in the DFT code. Sites and paths were searched on a learned potential that was corrected to each member's first method, and were converged in every semilocal one, while any hybrid's values are single points. The steps lie only four to six rows apart, and wider terraces weren't tried. That, the slab's thinness and its k-mesh can each move a small value by a large part of itself. A barrier for hopping is the highest saddle on the lowest route that was found from the adatom's lowest site to a copy of it, less that site's energy. Against 5 measured barriers along steps, r²SCAN+rVV10's median error is 35% (0.27 eV), and against 10 measured Ehrlich–Schwoebel barriers it is 0.15 eV (120% of their mean size), with 0.68 eV the worst. PBEsol's are 39% and 136%, and RPBE's 30% and 98%. Always guessing the median measured value would err by 18% and 0.05 eV (44%), so both miss our marks. It was noticed afterwards that one measured descent probably counts from a trap at the step's brink. Counted so, r²SCAN+rVV10's median error falls to 0.10 eV (85%), which still misses. Real steps have kinks, at which descent can be easier."], "members": [{"member": "a B step (with a triangular microfacet) of Ti(0001)", "note": "Its own record lists a doubt, and the adatom is only metastable on the surface.", "PBEsol": 0.349, "RPBE": 0.239}, {"member": "an A step (with a square microfacet) of Ti(0001)", "note": "Its own record lists a doubt.", "PBEsol": 0.415, "r²SCAN+rVV10": 0.648, "RPBE": 0.462}], "agreement": {"margin": 0.02, "all methods": {"on_each_member's_sign": {"agree": 2, "disagree": 0}, "on_each_pair's_order": {"agree": 1, "disagree": 0}}, "RPBE against PBEsol": {"on_each_member's_sign": {"agree": 2, "disagree": 0}, "on_each_pair's_order": {"agree": 1, "disagree": 0}, "mean_difference": -0.0315, "mean_absolute_difference_as_percent_of_the_mean_size": 20.5, "mean_absolute_difference_in_changes_between_members_as_percent_of_their_mean_size": 237.9}}}, {"quantity": "adsorption energy at the step's foot, in eV", "methods_and_checks": ["Plane-wave PAW in the DFT code. Sites and paths were searched on a learned potential that was corrected to each member's first method, and were converged in every semilocal one, while any hybrid's values are single points. The steps lie only four to six rows apart, and wider terraces weren't tried. That, the slab's thinness and its k-mesh can each move a small value by a large part of itself. An adsorption energy is from the clean slab and the free atom, and is negative where the atom binds. Against 26 measured adsorption energies of metal atoms, nearly all on metals, r²SCAN+rVV10's median error is 26% (0.53 eV; always guessing the measured median gives 15%), and it binds too strongly in 21. That misses our mark of 10%."], "members": [{"member": "a B step (with a triangular microfacet) of Ti(0001)", "note": "Its own record lists a doubt, and the adatom is only metastable on the surface.", "PBEsol": -6.947, "r²SCAN+rVV10": -6.383, "RPBE": -5.627}, {"member": "an A step (with a square microfacet) of Ti(0001)", "note": "Its own record lists a doubt.", "PBEsol": -6.669, "r²SCAN+rVV10": -6.18, "RPBE": -5.466}], "agreement": {"margin": 0.02, "all methods": {"on_each_member's_sign": {"agree": 2, "disagree": 0}, "on_each_pair's_order": {"agree": 1, "disagree": 0}}, "r²SCAN+rVV10 against PBEsol": {"on_each_member's_sign": {"agree": 2, "disagree": 0}, "on_each_pair's_order": {"agree": 1, "disagree": 0}, "mean_difference": 0.526, "mean_absolute_difference_as_percent_of_the_mean_size": 7.7, "mean_absolute_difference_in_changes_between_members_as_percent_of_their_mean_size": 27.0}, "RPBE against PBEsol": {"on_each_member's_sign": {"agree": 2, "disagree": 0}, "on_each_pair's_order": {"agree": 1, "disagree": 0}, "mean_difference": 1.26, "mean_absolute_difference_as_percent_of_the_mean_size": 18.5, "mean_absolute_difference_in_changes_between_members_as_percent_of_their_mean_size": 42.1}}}]}